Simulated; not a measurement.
{"material": "A free film of monoclinic (P2₁/c) ZrO2 with (001) faces, 2 layers of cations thick, at its crystal's own lattice, with 2 × (H2O taken up) on each face of the cell", "series": ["A free film of monoclinic (P2₁/c) ZrO2 with (001) faces, 2 layers of cations thick, at its crystal's own lattice, with both faces ended alike. What changes is the ending.", "A free film of monoclinic (P2₁/c) ZrO2 with (001) faces, at its crystal's own lattice, with 2 × (H2O taken up) on each face of the cell. What changes is the thickness.", "A free film of a compound in the phase monoclinic (P2₁/c) with (001) faces, 2 layers of cations thick, at its crystal's own lattice, with 2 × (H2O taken up) on each face of the cell. What changes is the compound.", "A free film of ZrO2 with faces that come from the fluorite cube's {100}, 2 layers of cations thick, at its crystal's own lattice, with 2 × (H2O taken up) on each face of the cell. What changes is the phase and its face."], "method": "Plane-wave PAW DFT in VASP 6.6.1, with static nuclei and a 600 eV cutoff, on a neutral periodic film of Zr4O12H8 with 14 Å of vacuum and a dipole correction. It was cut from the crystal's r²SCAN+rVV10 structure (indexed on a cell of 5.130, 5.234 and 5.291 Å at 90.0°, 99.1° and 90.0°), with a face of 5.130 × 5.234 Å at 90.0°. Energies are on a 2×2 k-mesh that is shifted off Γ. Levels are on a 2×2 one with Γ, which can miss a band's edge, and so are HSE06's energies, as differences from r²SCAN+rVV10's. One-shot HSE06 is HSE06's energy and levels on r²SCAN+rVV10's orbitals, without self-consistency. There is no vibrational energy, substrate or electrode. The learned potential PET-MAD, with an electrostatic term of ours, relaxed 543 arrangements of a face on 1 cut of the crystal, with the inside held, and then 48 whole films. It also relaxed 1 start made from the forms that like films take at another thickness or strain, in a smaller cell or in a like compound. With steps from PET-MAD, r²SCAN+rVV10 relaxed 3 structures, and this is the lowest that keeps the phase. The others ended +0.04 and +0.05 eV from it. No larger cell was searched, and no other phase unless this film or a like one fell into it. Every atom was free, with no symmetry. The other functionals' values are single points on that structure and on its crystal's. By our own marks, a film keeps its phase if at most a twentieth of its middle layers' bonds break, as few are new, and as vectors they lie within 0.42 Å of the crystal's on average. A bond that moves by over 1.2 Å counts as broken.", "known_errors": ["r²SCAN+rVV10's adsorption energies of water, with no vibrations, against 10 heats measured on oxides' powders: 39% off on average (our mark is 25%), and 10 are too large in size; the changes between them are 59% off (mark 50%), and 26 of 33 go the right way. This missed our marks.", "r²SCAN+rVV10's adsorption energies of water and ammonia, with no vibrations, against 6 from thermal desorption off single faces of TiO2 and MgO: 24% off on average (our mark is 25%), and 5 are too large in size; the changes between them are 40% off (mark 50%), and 6 of 6 go the right way. This met our marks.", "r²SCAN+rVV10's surface energies with water, against 7 measured on powders: 62% off on average (our mark is 25%), and 0 are too large in size; the changes between them are 92% off (mark 50%), and 13 of 17 go the right way. This missed our marks.", "The crystals' ionisation energies in HSE06, one-shot or self-consistent, against 9 from photoemission on oxides and GaN: 7% off on average (our mark is 10%), and 3 are too large in size; the changes between them are 71% off (mark 50%), and 24 of 27 go the right way. This missed our marks.", "A search with twice the effort, from another seed, found a lower form, by over 0.02 J/m², in 3 of 34 films with an ending or moved ions that keep their phase. The largest gain was 0.09 J/m², or 8% of their mean surface energy.", "The records give the forms so found, but a film with no such start may have missed as much.", "With hydrogen on the faces, the levels depend on which of several nearly tied arrangements is lowest. In 33 of our first 94 watered films with several forms, those within 0.1 eV of each other differed by over 0.5 eV in the vacuum's step, and by up to 1.9 eV, or 30% of an ionisation energy.", "In PBEsol, Quantum ESPRESSO's energies for each area differ from VASP's by 1.1% on average, in 82 of our bare films.", "On average over the 319 of our bare ZrO2 films that had both, one-shot HSE06 differs from self-consistent HSE06 by 0.2% in the energy for each area, +0.05 eV (+0.6%) in the ionisation energy and +0.12 eV (+2.4%) in the gap."], "doubts": ["Some of these results are doubtful; see the notes after them."], "thickness_at_the_crystal's_density_nm": 0.52, "r²SCAN+rVV10_phase": "Of the 14 bonds that its middle has as cut, it has broken 0, and it has made 0 new. As vectors they lie 0.11 Å from the crystal's. The coordination there is 6.6. So it keeps its phase.", "energies": {"about": "The film's energy over that of its crystal and the gases, for the area of its two faces, so it's their mean. The cell takes up 4 H2O, as free molecules at 0 K.", "surface_energy_J_per_m2": {"r²SCAN+rVV10": -0.063, "r²SCAN": -0.093, "PBEsol": -0.136, "LDA": -0.386, "one-shot HSE06": 0.029, "HSE06": 0.024}, "the_compound's_usual_phase": "monoclinic (P2₁/c)", "the_film's_energy_over_that_phase's_crystal_and_the_gases_meV_per_cation": {"r²SCAN+rVV10": -52.6, "r²SCAN": -78.0, "PBEsol": -113.5, "LDA": -323.1, "one-shot HSE06": 24.3, "HSE06": 19.9}, "coverage": "7.45 × (H2O taken up) per nm²", "energy_of_the_change_from_the_bare_film_eV": {"for": "each (H2O taken up)", "r²SCAN+rVV10": -1.746, "r²SCAN": -1.592, "PBEsol": -1.56, "LDA": -1.991, "one-shot HSE06": -1.398, "HSE06": -1.402, "methods_agree_on_the_sign": "yes"}}, "r²SCAN+rVV10_stress": {"about": "The film's stress beyond its crystal's, as the mean of its two faces. It's positive where a face would shrink, and x is along the cell's first axis.", "surface_stress_N_per_m": {"xx": 0.19, "yy": 1.23, "xy": 0.46}}, "levels_eV": {"the_top's_vacuum_over_the_bottom's": {"r²SCAN+rVV10": 0.0, "r²SCAN": 0.0, "PBEsol": 0.0, "LDA": 0.0, "HSE06": 0.0}, "about_the_edges": "Against the vacuum beside each face. The film's own edges are its last filled and first empty levels, wherever in the film they lie. The crystal's edges are those of the bulk, placed by the mean potential at the middle layers' cations, so they leave out surface states and confinement.", "the_film's_own_edges": {"r²SCAN+rVV10": {"top": {"ionisation_energy": 6.52, "electron_affinity": 2.1}, "bottom": {"ionisation_energy": 6.52, "electron_affinity": 2.1}, "gap": 4.42}, "one-shot HSE06": {"top": {"ionisation_energy": 7.3, "electron_affinity": 1.65}, "bottom": {"ionisation_energy": 7.3, "electron_affinity": 1.65}, "gap": 5.64}, "HSE06": {"top": {"ionisation_energy": 7.26, "electron_affinity": 1.7}, "bottom": {"ionisation_energy": 7.26, "electron_affinity": 1.71}, "gap": 5.56}}, "the_crystal's_edges": {"r²SCAN+rVV10": {"top": {"ionisation_energy": 6.38, "electron_affinity": 2.24}, "bottom": {"ionisation_energy": 6.38, "electron_affinity": 2.24}, "gap": 4.14}, "one-shot HSE06": {"top": {"ionisation_energy": 7.12, "electron_affinity": 1.8}, "bottom": {"ionisation_energy": 7.12, "electron_affinity": 1.8}, "gap": 5.31}, "HSE06": {"top": {"ionisation_energy": 7.09, "electron_affinity": 1.87}, "bottom": {"ionisation_energy": 7.1, "electron_affinity": 1.87}, "gap": 5.22}}, "change_in_the_crystal's_ionisation_energy_from_the_bare_film_as_the_faces'_mean": {"r²SCAN+rVV10": -0.84, "one-shot HSE06": -0.84, "HSE06": -0.85, "methods_agree_on_the_sign": "yes"}}, "r²SCAN+rVV10_structure": {"about": "Coordinations are Hoppe's effective ones, with their weighted bond lengths. An anion's charge is Bader's, with its hydrogens'. A face's anions are those down to 1.2 Å under its outer layer of cations.", "space_group_within_0.05_A": "P-1", "its_cut_leaves_two_like_faces": true, "the_crystal": {"coordination": 6.7, "bond_A": 2.143, "bader_charge_e": 2.67, "anions": ["4 O on 3 cations at 2.10 Å, -1.31 e", "4 O on 4 cations at 2.21 Å, -1.36 e"]}, "layers_of_cations_from_the_top": {"coordination": [6.6, 6.6], "bond_A": [2.146, 2.146], "bader_charge_e": [2.67, 2.67]}, "spacings_between_them_A": [2.661], "their_changes_from_the_crystal's_percent": [1.9], "each_face's_anions_and_any_foreign_ones_inside": {"top": ["1 O on 2 cations at 2.04 Å, -1.28 e", "1 O on 3 cations at 2.12 Å, -1.31 e", "1 O on 4 cations at 2.20 Å, -1.35 e", "2 OH on 2 cations at 2.20 Å, -0.71 e", "1 OH2 on 1 cation at 2.37 Å, +0.01 e"], "bottom": ["1 O on 2 cations at 2.04 Å, -1.28 e", "1 O on 3 cations at 2.12 Å, -1.31 e", "1 O on 4 cations at 2.20 Å, -1.35 e", "2 OH on 2 cations at 2.20 Å, -0.71 e", "1 OH2 on 1 cation at 2.37 Å, +0.01 e"]}, "cell_A": [[5.13, 0.0, 0.0], [0.0, 5.234, 0.0], [0.0, 0.0, 21.1]], "fractional_positions": {"O": "0.0763 0.7630 0.6671; 0.7647 0.2781 0.6270; 0.6013 0.7692 0.6117; 0.2784 0.1533 0.5872; 0.1540 0.6531 0.5408; 0.8070 0.2392 0.5077; 0.7160 0.7578 0.4922; 0.3690 0.3438 0.4592; 0.2448 0.8435 0.4128; 0.9219 0.2277 0.3883; 0.7584 0.7188 0.3730; 0.4468 0.2342 0.3329", "H": "0.6802 0.2337 0.6662; 0.9979 0.5936 0.6630; 0.2646 0.7415 0.6628; 0.4018 0.0153 0.5997; 0.1214 0.9816 0.4003; 0.2585 0.2557 0.3373; 0.5252 0.4036 0.3370; 0.8432 0.7630 0.3338", "Zr": "0.9141 0.9484 0.5726; 0.5041 0.4709 0.5535; 0.0187 0.5261 0.4465; 0.6089 0.0486 0.4274"}}, "notes_on_the_results": {"doubts": ["The bare film that its change counts from is only metastable, 0.43 J/m² over one that has left the phase, in r²SCAN+rVV10."]}, "run_times": ["a search of the faces with the learned potential PET-MAD, 5 runs (12 to 24 atoms): 60 to 224 s each on 16 vCPUs (AMD EPYC, Intel Xeon).", "relaxations with the learned potential PET-MAD, 3 runs (12 to 24 atoms): 27 to 33 s each on 8 vCPUs (AMD EPYC, Intel Xeon).", "a film's PBEsol single point in Quantum ESPRESSO (12 atoms): 85 s on 8 vCPUs (AMD EPYC).", "a crystal's PBEsol single point in Quantum ESPRESSO (12 atoms): 63 s on 8 vCPUs (AMD EPYC)."]}